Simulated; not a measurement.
{"material": "amorphous ZrSiO₄", "defect": "Ta in place of Zr", "method": "These results are calculated by density functional theory, in the hybrid HSE06 unless a key names another functional. The film is modelled by 6 periodic cells, with no surface, which were chosen from 8 for a low energy, a wide gap and few dangling bonds. First the learned potential PET-MAD-S 1.6 quenched them from the melt at about 70 K/ps, with springs to keep hot anions from pairing. r²SCAN then aged each by keeping whichever of over 100 local disturbances lowered it, and r²SCAN+rVV10 relaxed it to zero stress. Plain r²SCAN then relaxed its atoms once more. Each site is a random Zr atom of a cell. The film only relaxes about the defect, and isn't melted or annealed with it, so an impurity that was there during growth may be bonded otherwise. Our plane-wave PAW DFT code relaxed each charge at fixed volume and spin, first in r²SCAN (500 eV) from distorted starts and from the neighbouring charges' structures, and then in HSE06 (450 eV) from the best of those, at Γ. Spin–orbit coupling and zero-point motion are left out. Charged cells have Kumagai and Oba's correction, and vertical levels that of Gake et al., both in our own code, with the film's dielectric constants from perturbation theory in r²SCAN, at Γ in one to three of its cells.", "known_error": "In our tests, mostly on vacancies, H and main-group guests in oxides and nitrides, a site's thermodynamic level in HSE06 moved by 0.05 eV in VASP at the same structures (root mean square), by 0.2 in a cell four times as large, and by 0.2 with 60% more starts, which moved a mean of six sites by 0.1. Most hardly moved, and a few by 1 eV or more. Those starts moved HSE06's vertical levels by 0.4 eV, and formation energies in both HSE06 and r²SCAN by 0.2, apart from two sites in Si₃N₄. Where we compared them, HSE06's gaps of such cells lay from about 1.5 eV under measured ones (SiO₂ and AlN) to about 1 over (Nb₂O₅), so whether a level near an edge is in a real film's gap isn't settled.", "check_against_measurements": "In HSE06, eleven vertical levels in amorphous oxides were 0.9 eV from measured absorption, photoemission and detrapping energies (root mean square), which misses our bar of 0.6, though an absorption also has the attraction that these leave out. The error in a change was 1.2 eV, against 2.1 for predicting none. HSE06's thermodynamic levels in two silicate glasses failed against redox potentials in melts: under 80% of pairs were in order, and changes were worse than predicting none. A melt compensates each charge and these cells don't, and the errors follow the defect's charge, by about 1 eV for each unit.", "definitions": "A level is the Fermi level at which two relaxed charges are equal in energy, whatever barrier lies between them. A vertical level keeps the atoms of its first charge, and has no attraction between electron and hole. Each method's edges are its own highest filled and lowest empty levels of the same cell with nothing added. They can be tail states, and they and the film's own traps can lie on the miscoordinated atoms that a fast quench leaves. U is the level at which a charge gains an electron less that at which it loses one. It is given only at sites where every carrier is on or beside the defect, and the spin on the Ta changes in both steps with no bond between anions made or broken, so its mean needn't be the difference of the mean levels. A carrier counts as spread if under about half of it lies in a sphere of 15 atoms' volume. So small a cell can't hold a shallow, hydrogen-like state. A state with no unpaired electron is spin-restricted. Each method has its own state of each charge, which is the lowest that it found, except that one with a spread carrier has to be 0.7 eV lower to count, and one with a carrier trapped elsewhere 0.5 eV. Charges that weren't tried can be lower, as the film itself can trap further carriers. A bond is any contact within 0.45 Å of the covalent radii's sum that no third atom bridges at over 80°. Formation energies have the Fermi level at the method's own valence edge, and exchange atoms with bcc Ta and ω-Zr. They leave out what the glass itself gained, where undoing the defect shows a gain. If the Ta held all the change, its formal valence would be the charge plus 4. An atom's spin or share is that in its Voronoi cell.", "charges_tried": ["+1", "0", "−1"], "site": "5 of 6", "place_angstrom": [3.76, 9.4, 2.48], "bonds_of_the_Zr_that_was_there_in_r2scan": "O at 1.93, O at 1.99, O at 2.05, O at 2.10, O at 2.23 Å", "the_host_cells_atoms_by_number_of_bonds_in_r2scan": {"O": {"2": 34, "3": 36, "4": 2}, "Si": {"4": 16, "5": 2}, "Zr": {"5": 5, "6": 8, "7": 3, "8": 2}}, "structure_before_relaxing_made_from_the_r2scan_host": {"lattice_angstrom": [[11.803, -0.205, 0.02], [-0.202, 11.29, 0.054], [0.018, 0.055, 11.088]], "positions_angstrom": {"O1": [4.84, 5.66, 4.87], "O2": [3.04, 10.7, 7.77], "O3": [6.92, 8.67, 2.44], "O4": [7.75, 3.06, 1.81], "O5": [8.9, 2.7, 4.24], "O6": [6.62, 10.91, 5.34], "O7": [11.42, 4.5, 10.16], "O8": [1.6, 6.0, 0.35], "O9": [10.36, 0.57, 4.8], "O10": [9.71, 6.46, 0.41], "O11": [6.8, 9.79, 11.01], "O12": [1.65, 3.48, 7.23], "O13": [2.8, 0.0, 2.19], "O14": [5.56, 0.78, 7.35], "O15": [2.53, 6.04, 6.78], "O16": [4.6, 2.65, 2.06], "O17": [0.1, 8.46, 0.09], "O18": [9.66, 9.51, 0.78], "O19": [3.45, 1.85, 8.62], "O20": [-0.08, 5.3, 6.83], "O21": [6.94, 4.26, 6.98], "O22": [9.38, 7.53, 2.69], "O23": [0.31, 4.27, 1.89], "O24": [11.56, 6.36, 2.24], "O25": [3.39, 4.48, 8.83], "O26": [10.3, 9.24, 7.21], "O27": [2.0, 6.81, 2.85], "O28": [7.68, 6.57, 7.93], "O29": [9.44, 4.84, 2.73], "O30": [5.14, 10.77, 2.9], "O31": [6.4, 9.01, 8.49], "O32": [1.45, 2.07, 1.13], "O33": [4.17, 3.37, 6.58], "O34": [1.29, 8.64, 7.42], "O35": [7.67, 7.07, 4.68], "O36": [1.55, 6.72, 8.95], "O37": [10.91, 10.2, 9.64], "O38": [3.96, 11.21, 5.28], "O39": [0.97, 7.35, 5.25], "O40": [2.26, 9.11, 3.93], "O41": [5.67, 1.91, 4.82], "O42": [4.54, 7.78, 3.48], "O43": [0.74, 11.01, 5.52], "O44": [7.66, 1.37, 10.82], "O45": [4.85, 11.05, 9.63], "O46": [0.52, 0.98, 3.12], "O47": [11.47, 2.11, 9.38], "O48": [3.8, 9.2, 0.56], "O49": [2.64, 4.49, 2.29], "O50": [7.05, 4.51, 3.92], "O51": [8.62, 11.03, 8.54], "O52": [10.36, 7.45, 4.99], "O53": [7.32, 6.33, 1.58], "O54": [0.27, 10.95, 0.82], "O55": [6.78, 4.69, 9.61], "O56": [3.39, 8.17, 6.28], "O57": [9.96, 2.01, 0.9], "O58": [9.12, 4.36, 8.5], "O59": [11.32, 9.68, 3.53], "O60": [10.05, 2.44, 6.69], "O61": [8.86, 8.61, 9.33], "O62": [8.16, 0.5, 2.21], "O63": [6.96, 7.34, 10.33], "O64": [5.2, 5.21, 2.16], "O65": [3.73, 7.69, 8.8], "O66": [4.67, 6.9, 11.0], "O67": [8.72, 9.48, 4.32], "O68": [11.48, 2.94, 4.62], "O69": [10.67, 6.86, 8.58], "O70": [4.23, 4.42, 11.19], "O71": [2.75, 2.14, 4.15], "O72": [1.81, 4.79, 4.79], "Si73": [9.73, 9.84, 8.59], "Si74": [7.65, 4.94, 8.26], "Si75": [3.2, 3.25, 7.83], "Si76": [4.25, 0.46, 8.34], "Si77": [2.5, 7.51, 7.68], "Si78": [9.95, 6.15, 1.97], "Si79": [5.6, 0.52, 5.74], "Si80": [1.34, 0.57, 1.73], "Si81": [8.29, 3.77, 3.19], "Si82": [4.1, 4.13, 1.69], "Si83": [11.12, 9.65, 0.08], "Si84": [11.67, -0.24, 4.31], "Si85": [10.16, 2.16, 5.12], "Si86": [7.5, 7.87, 8.85], "Si87": [8.97, 7.92, 4.28], "Si88": [8.39, 1.69, 1.14], "Si89": [1.3, 5.62, 1.9], "Si90": [1.41, 4.88, 6.36], "Zr91": [2.38, 10.02, 6.02], "Zr92": [6.99, 11.2, 9.65], "Zr93": [3.08, 6.81, 4.72], "Zr94": [0.36, 8.09, 3.58], "Zr95": [11.3, 7.53, 6.87], "Zr96": [6.24, 6.6, 3.38], "Zr97": [5.0, 8.76, 10.14], "Zr98": [8.11, 8.26, 0.83], "Zr99": [10.86, 3.55, 8.13], "Zr100": [7.22, 10.44, 3.47], "Zr101": [1.23, 3.14, 3.44], "Zr102": [5.73, 3.96, 5.52], "Zr103": [11.62, 2.78, 11.2], "Zr104": [4.21, 1.22, 3.32], "Zr105": [3.13, 5.95, 10.06], "Zr106": [11.59, 6.54, 10.23], "Zr107": [6.14, 5.48, 0.19], "Ta108": [3.76, 9.4, 2.48]}}, "gap_in_hse06_ev": 5.63, "gap_in_r2scan_ev": 4.43, "levels": [{"charges": "+1/0", "above_valence_edge_in_hse06_ev": 4.54, "below_conduction_edge_in_hse06_ev": 1.09, "above_valence_edge_in_r2scan_ev": 3.78}, {"charges": "0/−1", "above_valence_edge_in_hse06_ev": 5.01, "below_conduction_edge_in_hse06_ev": 0.62, "above_valence_edge_in_r2scan_ev": 4.17}], "vertical_levels": [{"from_charge": "+1", "to_charge": "0", "above_valence_edge_in_hse06_ev": 5.5, "below_conduction_edge_in_hse06_ev": 0.13}, {"from_charge": "0", "to_charge": "+1", "above_valence_edge_in_hse06_ev": 3.38, "below_conduction_edge_in_hse06_ev": 2.25}, {"from_charge": "−1", "to_charge": "0", "above_valence_edge_in_hse06_ev": 3.95, "below_conduction_edge_in_hse06_ev": 1.68}], "u_by_charge_in_hse06_ev": {"0": 0.47}, "states_in_hse06": [{"charge": "+1", "unpaired_electrons": 0, "lowest_of_the_charges_tried_at_fermi_levels": "below 4.54 eV", "formation_energy_in_r2scan_ev": -0.89, "correction_included_in_hse06_ev": 0.14, "bonds_of_the_added_Ta": "O at 1.82, O at 1.87, O at 1.93, O at 1.95, O at 2.19 Å", "unpaired_electrons_tried_in_either_method": [0], "starts": {"HSE06": 1, "r²SCAN": 6}, "largest_force_ev_per_angstrom": 0.024, "relaxed_positions_of_atoms_that_moved_over_0.15_angstrom": {"O48": [3.83, 9.13, 0.75]}}, {"charge": "0", "unpaired_electrons": 1, "carriers": "on or beside the defect", "lowest_of_the_charges_tried_at_fermi_levels": "above 4.54 eV and below 5.01 eV", "formation_energy_in_r2scan_ev": 2.89, "bonds_of_the_added_Ta": "O at 1.85, O at 1.97, O at 2.02, O at 2.02, O at 2.21 Å", "atoms_with_most_spin": [{"atom": "Ta108", "spin": 0.66}], "unpaired_electrons_tried_in_either_method": [1], "starts": {"HSE06": 1, "r²SCAN": 7}, "largest_force_ev_per_angstrom": 0.02, "relaxed_positions_of_atoms_that_moved_over_0.15_angstrom": {"O48": [3.89, 9.17, 0.68]}}, {"charge": "−1", "unpaired_electrons": 0, "carriers": "on or beside the defect", "lowest_of_the_charges_tried_at_fermi_levels": "above 5.01 eV", "formation_energy_in_r2scan_ev": 7.05, "correction_included_in_hse06_ev": 0.14, "bonds_of_the_added_Ta": "O at 1.91, O at 1.95, O at 2.00, O at 2.09, O at 2.14 Å", "other_minima": [{"uncorrected_energy_over_this_in_hse06_ev": -0.08, "unpaired_electrons": 2, "carriers": "some trapped elsewhere in the film"}], "unpaired_electrons_tried_in_either_method": [0, 2], "starts": {"HSE06": 2, "r²SCAN": 14}, "largest_force_ev_per_angstrom": 0.039, "relaxed_positions_of_atoms_that_moved_over_0.15_angstrom": {"O2": [2.99, 10.85, 7.76], "O6": [6.75, 11.04, 5.37], "O13": [2.73, -0.03, 1.97], "O16": [4.48, 2.52, 2.0], "O25": [3.52, 4.61, 8.81], "O30": [5.33, 10.66, 2.94], "O32": [1.42, 2.01, 0.79], "O43": [0.82, 11.07, 5.41], "O46": [0.55, 1.03, 2.98], "O48": [3.91, 9.32, 0.74], "Si80": [1.3, 0.6, 1.54], "Si84": [11.75, -0.2, 4.19], "Zr101": [1.34, 3.17, 3.56], "Zr104": [4.15, 1.0, 3.3], "Ta108": [3.72, 9.59, 2.63]}}]}